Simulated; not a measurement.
{"formula": "Sc5Mg4Cu", "space_group": "P4/mmm", "property": "Bader charges", "method": {"name": "r²SCAN, with Bader's analysis of the density", "program": "our DFT code", "known_error": "In our tests on over 100 crystals, our DFT code's and VASP's mean charges of an element differed by 0.01 e in the median, and by about 0.3 e at most, in perchlorates, where our DFT code's match a calculation with all the electrons."}, "notes": ["Sites are numbered by element in the order of the structure's list, and are given only where an element's atoms differ by 0.05 e or more.", "A Bader charge is not an oxidation state: in a salt it's usually smaller, and in an alloy it also counts how the atoms share the space.", "Our own script averages the atoms' charges, and gives any maximum of the density on a bond between two like atoms of a non-metal or metalloid to those atoms.", "Electrons between the atoms, as in an electride, count as an atom's unless the density has a maximum there."], "caution": "The crystal's structure or ground state is in some doubt; see the notes after the results.", "structure": {"cell": {"a": 3.406, "c": 18.941}, "sites": [["Sc", "1a", 0, 0, 0], ["Sc", "2g", 0, 0, 0.2084], ["Sc", "2g", 0, 0, 0.4201], ["Mg", "2h", 0.5, 0.5, 0.1041], ["Mg", "2h", 0.5, 0.5, 0.3122], ["Cu", "1d", 0.5, 0.5, 0.5]], "relaxed_in": "r²SCAN", "starting_structure": "a calculated one from the Alexandria database"}, "values": {"mean_charges_e": {"Sc": 1.01, "Mg": -0.71, "Cu": -2.17}, "charges_of_unlike_sites_e": {"Sc1": 0.84, "Sc2": 0.84, "Sc3": 1.25, "Mg1": -0.8, "Mg2": -0.63}, "mean_basin_volumes_Å3": {"Sc": 17.0, "Mg": 26.3, "Cu": 29.2}}, "ground_state": {"method": "r²SCAN", "program": "our DFT code", "energy_above_hull_meV_per_atom": 17, "magnetic_order": "ferromagnetic", "kind_of_order_is_decided_in_this_method": false}, "notes_on_the_results": {"notes": ["The remaining notes are on the crystal's structure and ground state.", "The magnetic order is undecided, since the lowest states are too close to rank with confidence. DFT often gives a metal weak moments that the real one lacks, so this one's may not be real."]}, "run_times": {"this_property": ["Our DFT code, r²SCAN single point with Bader charges (10 atoms, 400 k-points, spin-polarised): 32 s on 16 vCPUs (AMD EPYC)."]}}